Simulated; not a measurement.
{"formula": "VFeSb", "space_group": "F-43m", "property": "optical response and colour of a metal", "method": {"name": "r²SCAN", "program": "dft", "known_error": "In our tests on 21 metals, its reflectance near 633 nm missed the measured one by 4 percentage points in the median, but by 19 to 28 in copper, TiN and AuAl₂, and in an earlier test by 38 in VN."}, "notes": ["The spectrum is that of independent particles, without local fields or spin–orbit coupling. The free electrons' damping isn't calculated, but taken as 0.1 eV. The transitions between bands are smeared by 0.1 eV, and their lifetimes, which would smooth peaks and dips, are left out.", "A reflectance is a flat surface's at normal incidence, and the colour is that of its mirror reflection in daylight. They and ε are means over polarisations. The film is free-standing and has that mean ε, and the sunlight is AM1.5G. The sphere is far smaller than the wavelength, and a value for a range is a mean over photon energy.", "These are the figures of the magnetic order that is given, and can change much with that order. The plasma energy and colour can be far off if the moments are false.", "The lowest plasmon is taken as the first energy at which ε₁ rises through zero with an ε₂ under 2, or under 5 if that zero is sharp. The strongest peak of energy loss can lie far higher. Over 8 eV ε₁ often grazes zero, so the plasmon can be many eV wide, and another zero could have counted. Its energy hasn't been tested against measurement.", "The remaining notes are on the crystal's structure and ground state.", "r²SCAN puts the magnetic metals Cr, Fe and Co too low in energy beside many of their compounds, so one that has been made can seem unstable, most of all where that element is among its competing phases.", "r²SCAN can give a metal moments that are too large, or that the real one lacks, and can choose the wrong order.", "r²SCAN's large moments on V made several metals' volumes over 5% too large in our tests."], "caution": "The crystal's structure or ground state is in some doubt; see the notes after the results.", "values": {"unscreened_plasma_energy_of_free_electrons_eV": 1.58, "lowest_plasmon_eV": 18.03, "interband_onset_eV": null, "reflectance_percent": {"450 nm": 53, "550 nm": 46, "633 nm": 44, "650 nm": 43}, "permittivity_at_633_nm": {"ε1": 14, "ε2": 14}, "interband_ε2": {"0.5 eV": 72, "0.75 eV": 38, "1 eV": 18, "1.25 eV": 10, "1.5 eV": 11, "2 eV": 14, "3 eV": 22, "5 eV": 9.4}, "colour_CIELAB": {"L*": 74, "a*": 0, "b*": -7, "C*": 7}, "sunlight_absorbed_by_an_opaque_piece_percent": 52, "daylight_through_a_10_nm_film_percent": 24, "absorption_of_a_small_sphere_in_water_um2_per_um3": {"400 to 700 nm": 8.7, "700 to 1350 nm": 5.9}, "mean_interband_ε2_from_800_to_2500_nm": 26}, "structure": {"cell": {"a": 5.856}, "sites": [["V", "4a", 0, 0, 0], ["Fe", "4c", 0.25, 0.25, 0.25], ["Sb", "4b", 0.5, 0.5, 0.5]], "relaxed_in": "r²SCAN", "starting_structure": "a calculated one from the Materials Project"}, "ground_state": {"method": "r²SCAN", "program": "dft", "energy_above_hull_meV_per_atom": 66, "magnetic_order": "ferrimagnetic"}, "notes_on_the_results": {"notes": ["The mean ε₁ first rises through zero at 0.12 eV, but with an ε₂ of 116 that is too damped to count as a plasmon. The lowest zero that is sharp, or has little loss, is the plasmon at 18.03 eV.", "Up to 8 eV, the mean ε₂ of the transitions between bands has local peaks of 75 at 0.4 eV, 25 at 2.6 eV and 14 at 4.1 eV. It is already over 1 at 0.3 eV, the lowest energy that is looked at, so no onset is given. A clear window, in which it stays under 1 just above the plasmon, is looked for only where the plasmon lies under 5 eV.", "Between 0.5 and 5 eV, a small sphere of it in water absorbs with its most prominent peak at 1.12 eV, where its cross-section for each volume is 8.5 μm² per μm³ and ε is 1.2 + 12i. By 5 eV that cross-section has risen further, to 51. The sphere's plasmon needs ε₁ near −3.5 and a small ε₂.", "The remaining notes are on the crystal's structure and ground state.", "Learned potentials relaxed some other structures of this formula and put them higher, and DFT didn't calculate them, so one may still be lower."]}, "run_times": {"this_property": ["r²SCAN single point with independent-particle optics (3 atoms, 16×16×16 k-mesh, 26 empty bands, spin-polarised): 8.2 min on 4 vCPUs (AMD EPYC)."]}}